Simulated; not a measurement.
{"formula": "Ba3Cu2O6", "space_group": "I4/mmm", "property": "magnetic ordering temperature, exchange couplings and magnons", "method": {"name": "r²SCAN linear response, with a classical Monte Carlo", "program": "The DFT code and UppASD 6.0.2"}, "notes": ["These values belong to the calculated collinear order, which may well not be the real one, and another order would have others.", "The spins are turned slightly, with all the electrons free to relax, and the energy is mapped on E = −Σ J e·e over pairs of unit vectors, so a positive J favours parallel spins.", "The model leaves out anisotropy, which can hold a collinear order against a small gain.", "The Curie–Weiss temperature is much rougher than an ordering temperature, and can have the wrong sign where couplings compete.", "A coupling's neighbours are the number of such pairs that an atom of its first site has, on average.", "An element's sites are numbered as they come in the structure.", "The remaining notes are on the crystal's structure and ground state.", "Without a U, r²SCAN can turn an insulating oxide or halide with moments into a metal.", "r²SCAN can give a metal moments that are too large, or that the real one lacks, and can choose the wrong order."], "caution": "Some of these results are doubtful; see the notes after them.", "values": {"neel_temperature_K": null, "mean_field_temperature_K": null, "curie_weiss_temperature_K": -190, "model_keeps_the_order": false, "magnon_bandwidth_meV": null, "mean_spins_with_what_they_induce_μB": {"Cu": 1.58}, "chief_couplings": [{"pair": "Cu–Cu", "distance_Å": 3.96, "neighbours": 4, "spins": "opposed", "J_meV": -9.0}, {"pair": "Cu–Cu", "distance_Å": 5.61, "neighbours": 4, "spins": "parallel", "J_meV": 1.1}, {"pair": "Cu–Cu", "distance_Å": 6.92, "neighbours": 4, "spins": "half opposed", "J_meV": -1.7}, {"pair": "Cu–Cu", "distance_Å": 7.09, "neighbours": 4, "spins": "opposed", "J_meV": 0.9}, {"pair": "Cu–Cu", "distance_Å": 7.93, "neighbours": 4, "spins": "parallel", "J_meV": -7.9}, {"pair": "Cu–Cu", "distance_Å": 8.87, "neighbours": 8, "spins": "opposed", "J_meV": -0.7}, {"pair": "Cu–Cu", "distance_Å": 11.21, "neighbours": 4, "spins": "parallel", "J_meV": 5.1}, {"pair": "Cu–Cu", "distance_Å": 15.86, "neighbours": 4, "spins": "parallel", "J_meV": 1.5}]}, "structure": {"cell": {"a": 3.965, "c": 21.321}, "sites": [["Ba", "2a", 0, 0, 0], ["Ba", "4e", 0, 0, 0.1801], ["Cu", "4e", 0, 0, 0.3982], ["O", "4e", 0, 0, 0.3072], ["O", "8g", 0, 0.5, 0.0887]], "relaxed_in": "r²SCAN", "starting_structure": "a calculated one from the Alexandria database"}, "ground_state": {"method": "r²SCAN", "program": "dft", "energy_above_hull_meV_per_atom": 89, "magnetic_order": "antiferromagnetic"}, "notes_on_the_results": {"notes": ["An oxide or a halide without a gap is often a false metal, whose couplings can be far from the real crystal's.", "In this calculation it is a metal. The moment on O1 (0.35 μB) counts as induced, and not as a spin. Induced moments are by Hirshfeld's partitioning.", "All of one atom's couplings add up to: Cu +31.9 meV. In such a sum each counts as positive where it favours this order. The model fades them out between 12 and 24 Å, and each sum is of the faded ones, though the chief couplings are given whole. In the model, parallel spins lie 41 meV per spin above this order, with the structure held.", "Cooled in UppASD, the model ends in a spiral or canted state, 17 meV per spin below this order. That gain is 51.5% of the cooled state's energy. In that state the Cu–Cu pairs at 3.96 Å that are opposed in this order have a mean cosine of −0.09, and the Cu–Cu pairs at 7.93 Å that are parallel in this order have a mean cosine of −0.98.", "In a classical Monte Carlo (UppASD) the cooled state orders at 167 K, against 248 K in mean field. Since that state isn't the collinear order that was calculated, neither of its temperatures is given as a value. Couplings from small turns may not hold so far from the calculated order, so they suggest only that turning some spins would lower it. In one direction its order has next to no stiffness, since its layers or chains are hardly coupled or since couplings cancel, and a lone layer or chain of such spins never quite orders. So the Monte Carlo's figure is only an estimate: the temperature at which the order spreads across the finite sample that was simulated, or across one of its layers. Whether and where the real crystal orders would depend on its anisotropy and on quantum fluctuations, which are left out.", "The response is on a k-mesh of 324 points, with a smearing of 0.1 eV.", "A metal's distant couplings converge slowly. In our test on 142 metals of up to 16 atoms, by the force theorem, a k-mesh 1.5 times as fine, with the couplings faded out by 36 Å, changed the mean-field temperature by a median 1%. It changed those stiffnesses and magnon speeds that we would give as values by a median 3%, and one in ten by over 14%, and it reversed the order's stability against small turns in 9 of the metals."]}, "run_times": {"this_property": ["r²SCAN single point (22 atoms, 48 k-points, spin-polarised, light settings): 22 s on 4 vCPUs (AMD EPYC).", "r²SCAN single point with exchange couplings (22 atoms, 324 k-points, spin-polarised): 16 min on 16 vCPUs (Intel Xeon).", "UppASD, classical Heisenberg Monte Carlo temperature scan with the model's ground state (4 spins and 1,360 couplings per cell, supercells of some thousands of spins): 11 min on 2 vCPUs (AMD EPYC).", "Together these used 4.7 vCPU-hours."]}}